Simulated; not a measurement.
{"series": "Guests making the same hops into vacancies of amorphous Cu₅₀Ta₅₀, in which only the guest changes", "guest": "B", "host": "amorphous Cu₅₀Ta₅₀", "what": "One B atom on a site of Cu or Ta, hopping into a vacancy of that site's element beside it. A real glass needn't diffuse by vacancies, which can close up, above all when it's warm.", "method": "Plane-wave PAW DFT in our DFT code, in neutral cells at the host's own lattice, with a Gaussian smearing of 0.1 eV and no vibrational terms. r²SCAN relaxed the atoms to about 0.025 eV/Å, and ran climbing-image elastic bands to 0.06, at the one k-point (¼, ¼, ¼) and without the program's default test that a top has only one unstable direction. Its energies are single points with a search for lower electronic states, on a shifted 2×2×2 mesh, with a smooth cutoff centred on 510 eV, and are extrapolated to no smearing. PBEsol and RPBE have the same structures, scaled to the host's volume in that functional, with no relaxation or search of their own, so a very low barrier can come out negative. They start from r²SCAN's state, or for a foreign guest from V to Ni afresh, with a moment on it.", "search": "The learned potential PET-MAD-S 1.6 tried 24 random vacancies, each with up to three of its nearest like atoms. 12 stayed open at both ends of a hop with a barrier, and each took its easiest such hop. r²SCAN ran 10 of them for the host's own atom, and these are among those that it confirmed. So they aren't a fair sample of all its sites, and probably favour that atom over a guest. A guest starts from that atom's band. The potential also relaxed three bowed paths for it, and r²SCAN ran the lowest that went another way, if that was about as low. Other neighbours' hops, and the vacancy's way back round the guest, weren't tried.", "definitions": "The substitution energy is that of exchanging a host atom for the guest, with both elements as reservoirs. It and the binding count from any lower state to which the host relaxed once its atom was put back (host_settled_by_eV). A vacancy's formation energy is against its own element too. The binding is positive where the guest makes the vacancy cheaper to form. The barrier is the path's top over its start. The activation over the host's own atom is the guest's barrier, less that atom's on the same hop and less the binding. An element's reference is its crystal, relaxed in each functional: α-rhombohedral B; face-centred cubic Cu; body-centred cubic Ta. A rate is (kT/h) exp(−barrier/kT), with that prefactor assumed, for a guest that is already at the start. It ignores the hop back, and so is no rate of diffusion. Neighbours lie within 0.45 Å of the sum of the two covalent radii. Charges and volumes are Bader's, and are null where the program warned of unstable basins at or beside the guest, and for Be, whose charges proved erratic. Moments are Hirshfeld's, and in a host that is otherwise no magnet a small one on the cell alone may be an artefact. atoms_near lists those within 3.6 Å of the guest, by their x, y and z from it in Å. band is at the one k-point, and gives each image's distance of the guest from its start in Å, and its energy in eV. Of the other bands, an unfinished one was usually stopped as too high, so its top is no saddle, and one to no well ends under 0.05 eV below its top. band's_warnings are the program's own codes. estimated_change_at_a_relaxed_volume_eV comes from the pressures and the bulk modulus, and isn't included in any value.", "lab_check": "This missed its check. In 14 cases in glasses of metals alone, changes between guests in the main method's mean activation over the host's own atom were set against those in measured activation energies of diffusion (Hahn et al., 1987; Dörner and Mehrer, 1991; Sharma et al., 1994; Faupel et al., 2003). They were off by a mean of 0.28 eV, or 99% of their measured size, and 3 of the 6 over 0.3 eV had the right sign. No barrier, binding, substitution energy or vacancy's energy was checked by itself.", "known_errors": "Sites differ, and one guest's barriers in one host scatter by a median 60% of their mean. A missed path leaves a barrier too high. Twice as many bowed paths from another seed moved 48 barriers by a mean of 0.000 eV (0.0% of their mean size). Going from the one k-point to the mesh moved 1309 barriers of voids and vacancies by a mean of 0.05 eV (5% of their mean size), and a 3×3×3 mesh then moved 16 voids' barriers by a mean of 0.02 eV (1% of their mean size). VASP's r²SCAN, on the same structures, differed from 23 barriers by a mean of 0.005 eV (0.5% of their mean size). The test of a top's order left 13 voids' barriers unchanged, 12 of them in metallic glasses. Three more, in trial cells of nitrides, gave no comparison, as the repeat found a lower start. No larger cell was tried.", "the_host": {"cells": "3 periodic cells with no surface, chosen from four or five for a low energy and no strong Bragg peak, though so small a cell can be partly ordered or demixed. Learned potentials quenched them from the melt (NEP89, under 1 GPa, at about 2 K/ps; PET-MAD-S 1.6 at about 50 K/ps). The learned PET-MAD-S 1.6 annealed each briefly and kept whichever of 550 or more local disturbances, swaps of unlike atoms among them, lowered it, and r²SCAN relaxed it to about zero stress. Such a glass can still settle further, and a deposited film can be more porous, less pure or crystalline.", "atoms_in_a_cell": {"Cu": 50, "Ta": 50}, "in_r²SCAN_without_spin": {"density_g_cm3": 13.54, "one_cell's_rough_bulk_modulus_GPa": 190, "states_at_the_Fermi_level_per_eV_and_atom": 0.66}}, "over_the_hops": {"on_Cu_sites": {"substitution_energy_eV": {"count": 2, "mean": {"r²SCAN": 0.04, "PBEsol": 0.04, "RPBE": 0.08}, "r²SCAN's_range": [-0.53, 0.6], "r²SCAN's_standard_error": 0.56, "methods'_agreement_beyond_0.05_eV": {"on_each_member's_sign": {"agree": 2, "disagree": 0}, "on_each_pair's_order": {"agree": 1, "disagree": 0}}}, "activation_over_the_host's_own_atom_eV": {"count": 1, "mean": {"r²SCAN": -0.2, "PBEsol": -0.26, "RPBE": -0.2}, "methods'_agreement_beyond_0.05_eV": {"on_each_member's_sign": {"agree": 1, "disagree": 0}}}}, "on_Ta_sites": {"substitution_energy_eV": {"count": 2, "mean": {"r²SCAN": 0.61, "PBEsol": 0.6, "RPBE": 0.56}, "r²SCAN's_range": [0.15, 1.07], "r²SCAN's_standard_error": 0.46, "methods'_agreement_beyond_0.05_eV": {"on_each_member's_sign": {"agree": 2, "disagree": 0}, "on_each_pair's_order": {"agree": 1, "disagree": 0}}}, "activation_over_the_host's_own_atom_eV": {"count": 1, "mean": {"r²SCAN": 0.56, "PBEsol": 0.6, "RPBE": 0.4}, "methods'_agreement_beyond_0.05_eV": {"on_each_member's_sign": {"agree": 1, "disagree": 0}}}}}, "hops": [{"hop": 1, "cell": 1, "between_sites_of": "Cu", "no_barrier": "Beside this guest, a host atom (Ta) moved into the vacancy, so the guest doesn't make this hop.", "no_binding": "The vacancy didn't stay open beside this guest.", "substitution_energy_eV": {"r²SCAN": 0.6, "PBEsol": 0.57, "RPBE": 0.59}, "barrier_of_the_host's_own_atom_eV": {"r²SCAN": 0.41, "PBEsol": 0.36, "RPBE": 0.22}, "vacancy's_formation_energy_with_no_guest_eV": {"r²SCAN": 1.81, "PBEsol": 1.83, "RPBE": 1.63}, "in_r²SCAN": {"with_no_vacancy": {"distance_from_the_site_Å": 0.5, "neighbours": {"Cu": {"count": 3, "shortest_Å": 2.11, "mean_Å": 2.27}, "Ta": {"count": 6, "shortest_Å": 2.53, "mean_Å": 2.67}}, "charge_e": -0.95, "volume_Å³": 11.7, "moment_μB": 0.0}, "at_the_start": {"neighbours": {"Cu": {"count": 3, "shortest_Å": 2.11, "mean_Å": 2.4}, "Ta": {"count": 7, "shortest_Å": 2.29, "mean_Å": 2.62}}, "charge_e": -1.14, "volume_Å³": 11.8, "moment_μB": 0.0, "atoms_near": "Cu -1.15 0.81 -1.57; Ta -0.11 -1.81 1.41; Cu -1.23 2.12 0.40; Ta 2.15 0.27 1.31; Ta 1.13 2.19 -0.70; Cu 0.97 0.22 -2.40; Ta 1.65 -1.94 -0.87; Ta -2.58 -0.29 0.74; Ta -1.20 -1.96 -1.53; Ta -0.78 0.71 2.55; Cu 0.93 2.61 1.84"}}}, {"hop": 2, "cell": 1, "between_sites_of": "Ta", "left_the_site": "With no vacancy beside it, the guest slid 1.1 Å off the site.", "doubts": ["At the start, the guest lies over 1 Å from its place in the hop of the host's own atom.", "Some of these results are doubtful; see the notes after them."], "substitution_energy_eV": {"r²SCAN": 1.07, "PBEsol": 1.11, "RPBE": 1.01}, "barrier_of_the_host's_own_atom_eV": {"r²SCAN": 0.62, "PBEsol": 0.58, "RPBE": 0.61}, "vacancy's_formation_energy_with_no_guest_eV": {"r²SCAN": 2.24, "PBEsol": 2.27, "RPBE": 2.0}, "in_r²SCAN": {"with_no_vacancy": {"distance_from_the_site_Å": 1.1, "neighbours": {"Cu": {"count": 2, "shortest_Å": 2.39, "mean_Å": 2.4}, "Ta": {"count": 6, "shortest_Å": 2.28, "mean_Å": 2.45}}, "charge_e": -1.28, "volume_Å³": 12.4, "moment_μB": 0.0}, "at_the_start": {"neighbours": {"Cu": {"count": 2, "shortest_Å": 2.43, "mean_Å": 2.44}, "Ta": {"count": 5, "shortest_Å": 2.26, "mean_Å": 2.4}}, "charge_e": -1.18, "volume_Å³": 14.0, "moment_μB": 0.0, "atoms_near": "Ta -2.18 -0.25 0.55; Ta -0.60 2.17 -0.41; Ta 0.03 1.19 2.08; Cu -0.12 -1.48 1.92; Cu 0.83 0.61 -2.23; Ta 2.16 1.23 -0.06; Ta -1.61 -0.35 -1.98; Cu 0.67 -1.65 -2.86; Ta 2.36 -0.55 2.49; Cu 1.82 -2.80 1.15"}, "at_the_top": {"neighbours": {"Cu": {"count": 1, "shortest_Å": 2.37, "mean_Å": 2.37}, "Ta": {"count": 5, "shortest_Å": 2.24, "mean_Å": 2.38}}, "charge_e": -1.17, "volume_Å³": 13.5, "moment_μB": 0.0, "atoms_near": "Ta -2.11 -0.31 0.69; Ta -0.30 2.34 -0.19; Cu 0.86 0.55 -2.14; Ta 2.20 0.92 0.09; Ta -1.58 -0.34 -1.83; Ta 0.07 1.05 2.23; Cu -0.10 -1.61 2.20; Cu 0.68 -1.81 -2.50; Cu 1.89 -2.59 1.22; Cu -0.94 2.30 -2.60"}, "moving_most_across_the_top": "Ta, 4.1 Å from the guest", "at_the_end": {"neighbours": {"Cu": {"count": 2, "shortest_Å": 2.2, "mean_Å": 2.23}, "Ta": {"count": 5, "shortest_Å": 2.14, "mean_Å": 2.28}}, "charge_e": -1.49, "volume_Å³": 11.1, "moment_μB": 0.0}, "jump_Å": 3.71, "neighbours_left_behind": 6, "other_atoms_that_moved_over_1_Å": ["Ta 2.3", "Cu 2.1", "Ta 1.5"], "band": [[0.0, 0.0], [0.2, 0.43], [0.2, -1.49], [1.6, -0.25], [2.5, -0.61], [3.7, -1.32], [3.7, -1.63]], "other_bands'_tops_eV": ["0.43"], "moved_with_spin": false, "rise_in_the_cell's_pressure_from_start_to_top_GPa": -0.27, "estimated_change_at_a_relaxed_volume_eV": {"barrier": -0.02}}, "notes_on_the_results": {"doubts": ["The motion across the top is chiefly that of other atoms, so the barrier of the hopping atom's own step may differ.", "At the end, the guest lies over 1 Å from its place in the hop of the host's own atom."]}}, {"hop": 3, "cell": 2, "between_sites_of": "Ta", "no_barrier": "Beside this guest, a host atom (Cu) moved into the vacancy, so the guest doesn't make this hop.", "no_binding": "The vacancy didn't stay open beside this guest.", "substitution_energy_eV": {"r²SCAN": 0.15, "PBEsol": 0.09, "RPBE": 0.11}, "barrier_of_the_host's_own_atom_eV": {"r²SCAN": 0.22, "PBEsol": 0.18, "RPBE": 0.2}, "vacancy's_formation_energy_with_no_guest_eV": {"r²SCAN": 2.41, "PBEsol": 2.34, "RPBE": 2.19}, "in_r²SCAN": {"with_no_vacancy": {"distance_from_the_site_Å": 0.8, "neighbours": {"Cu": {"count": 3, "shortest_Å": 2.16, "mean_Å": 2.3}, "Ta": {"count": 6, "shortest_Å": 2.43, "mean_Å": 2.5}}, "charge_e": -1.24, "volume_Å³": 11.4, "moment_μB": 0.0}, "at_the_start": {"neighbours": {"Cu": {"count": 3, "shortest_Å": 2.11, "mean_Å": 2.22}, "Ta": {"count": 5, "shortest_Å": 2.41, "mean_Å": 2.47}}, "charge_e": -1.12, "volume_Å³": 11.3, "moment_μB": 0.0, "atoms_near": "Cu 2.10 0.23 -0.09; Cu 0.62 -0.61 2.00; Cu -1.72 1.61 0.22; Ta -1.99 -0.49 -1.26; Ta 0.27 1.54 -1.84; Ta 0.77 -1.25 -1.96; Ta -0.43 -2.43 0.33; Ta 0.66 2.34 0.82; Cu -1.71 0.33 2.43"}}}, {"hop": 4, "cell": 3, "between_sites_of": "Cu", "substitution_energy_eV": {"r²SCAN": -0.53, "PBEsol": -0.5, "RPBE": -0.43}, "activation_over_the_host's_own_atom_eV": {"r²SCAN": -0.2, "PBEsol": -0.26, "RPBE": -0.2}, "barrier_of_the_host's_own_atom_eV": {"r²SCAN": 1.14, "PBEsol": 1.1, "RPBE": 0.97}, "vacancy's_formation_energy_with_no_guest_eV": {"r²SCAN": 0.45, "PBEsol": 0.48, "RPBE": 0.47}, "in_r²SCAN": {"with_no_vacancy": {"distance_from_the_site_Å": 0.3, "neighbours": {"Cu": {"count": 3, "shortest_Å": 2.22, "mean_Å": 2.27}, "Ta": {"count": 5, "shortest_Å": 2.37, "mean_Å": 2.48}}, "charge_e": -1.1, "volume_Å³": 11.3, "moment_μB": 0.0}, "at_the_start": {"neighbours": {"Cu": {"count": 3, "shortest_Å": 2.22, "mean_Å": 2.33}, "Ta": {"count": 5, "shortest_Å": 2.36, "mean_Å": 2.48}}, "charge_e": -1.14, "volume_Å³": 11.5, "moment_μB": 0.0, "atoms_near": "Cu -0.58 0.55 -2.07; Ta -1.16 0.05 2.05; Cu 1.22 1.35 1.53; Cu 1.32 1.79 -0.87; Ta 1.54 -1.41 1.26; Ta 1.26 -1.11 -1.77; Ta -1.11 2.29 -0.05; Ta -2.51 -0.22 -0.59; Cu -1.09 -2.23 0.80; Cu -1.17 -2.38 -1.59; Ta 3.34 0.28 -0.07; Cu 0.85 -0.12 3.47"}, "at_the_top": {"neighbours": {"Cu": {"count": 2, "shortest_Å": 2.04, "mean_Å": 2.05}, "Ta": {"count": 4, "shortest_Å": 2.24, "mean_Å": 2.31}}, "charge_e": -1.18, "volume_Å³": 11.4, "moment_μB": 0.0, "atoms_near": "Cu -1.75 -0.61 0.87; Cu -1.33 -0.29 -1.55; Ta 1.64 0.65 1.38; Ta 0.55 -2.23 0.32; Ta -0.91 1.95 0.88; Ta 1.19 0.87 -1.82; Ta 3.12 -0.63 -0.81; Ta 0.22 -1.09 3.12; Cu -0.66 2.57 -2.11; Ta -1.83 -2.87 -0.77; Ta -2.84 1.92 -1.02"}, "moving_most_across_the_top": "the guest", "at_the_end": {"neighbours": {"Cu": {"count": 2, "shortest_Å": 2.15, "mean_Å": 2.21}, "Ta": {"count": 5, "shortest_Å": 2.27, "mean_Å": 2.38}}, "charge_e": -1.37, "volume_Å³": 12.0, "moment_μB": 0.0}, "jump_Å": 2.9, "neighbours_left_behind": 6, "other_atoms_that_moved_over_1_Å": [], "band": [[0.0, 0.0], [0.6, 0.21], [1.3, 0.95], [1.7, 1.01], [2.0, 1.16], [2.5, 0.49], [2.9, 0.01], [2.9, -0.03]], "moved_with_spin": false, "rise_in_the_cell's_pressure_from_start_to_top_GPa": 0.26, "estimated_change_at_a_relaxed_volume_eV": {"barrier": 0.02}}}], "run_times": ["r²SCAN relaxations and elastic bands in our DFT code, for a hop into a vacancy, 3 runs (99 atoms): 32 to 36 s each on one H200.", "searches for lower electronic states, and single points in r²SCAN, PBEsol and RPBE, in our DFT code, 6 runs (99 to 100 atoms): 49 to 163 s each on one H200.", "a search for paths on the learned potential PET-MAD-S 1.6, 4 runs (99 atoms): 472 to 762 s each on 4 vCPUs (AMD EPYC, Intel Xeon).", "r²SCAN relaxations and elastic bands in our DFT code, for a hop into a vacancy, 5 runs (99 atoms): 32 to 139 s each on one H100.", "searches for lower electronic states, and single points in r²SCAN, PBEsol and RPBE, in our DFT code, 9 runs (99 to 100 atoms): 53 to 172 s each on one H100.", "r²SCAN relaxations in our DFT code, of a guest on the host's site, 4 runs (100 atoms): 338 to 2,119 s each on 8 vCPUs (AMD EPYC, Intel Xeon).", "r²SCAN relaxation of an element's crystal in our DFT code, 3 runs (1 to 12 atoms): 8 to 11 s each on 8 vCPUs (AMD EPYC).", "PBEsol relaxation of an element's crystal in our DFT code, 3 runs (1 to 12 atoms): 7 to 8 s each on 8 vCPUs (AMD EPYC).", "RPBE relaxation of an element's crystal in our DFT code, 3 runs (1 to 12 atoms): 7 to 9 s each on 8 vCPUs (AMD EPYC)."]}